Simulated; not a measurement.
{"formula": "Na2MgPaTe4", "space_group": "P2/m", "property": "magnetic ground state among collinear orders", "method": {"name": "r²SCAN+rVV10", "program": "dft", "known_error": "On compounds of Ce, Yb and the actinides in our tests, it told rightly whether a magnet has a net moment or is an antiferromagnet in 29 of 41, and gave moments to 30 of 43 that have no magnetic order. Its competing phases and elements may have used any of our builds. Put on one zero, their energies agreed within 0.13 meV per atom in nine of ten, but about one magnetic run in fifty ended in another state."}, "notes": ["The moments are spins alone, and a site's is that within a sphere whose radius is about 0.4 of its atom's shortest bond.", "A partly filled 5f shell has several states in r²SCAN, and a calculation can end in one that is up to 0.1 eV per atom above the lowest, with another gap and another ranking of the magnetic orders.", "The moments on protactinium are the spins alone, without the orbital moment, which opposes the spin and is usually as large or larger. The real moments on protactinium, and their order, may be quite different, or they may vanish.", "Spin–orbit coupling, which is left out, splits the 5f bands of protactinium, and may change the band gap markedly.", "With moments on an open 5f shell, the gap in r²SCAN+rVV10 was typically one to two thirds of HSE06's in our tests, both without spin–orbit coupling, which may narrow them."], "caution": "Some of these results are doubtful; see the notes after them.", "values": {"magnetic_order": "antiferromagnetic", "kind_of_order_is_decided_in_this_method": true, "net_moment_μB_per_formula_unit": 0.0, "site_moments_μB": {"Pa": [1.06, -1.06]}, "list_of_orders": [{"order": "the ground state's order (spins opposed in all of the Pa–Pa pairs at 4.40 Å, none at 7.52 Å and none at 7.84 Å)", "energy_meV_per_magnetic_atom": -3.2}, {"order": "spins opposed in all of the Pa–Pa pairs at 4.40 Å, none at 7.52 Å and all at 7.84 Å", "energy_meV_per_magnetic_atom": -2.9}, {"order": "spins opposed in all of the Pa–Pa pairs at 4.40 Å, all at 7.52 Å and none at 7.84 Å", "energy_meV_per_magnetic_atom": -1.9}, {"order": "spins opposed in all of the Pa–Pa pairs at 4.40 Å, all at 7.52 Å and all at 7.84 Å", "energy_meV_per_magnetic_atom": -1.4}, {"order": "parallel spins", "energy_meV_per_magnetic_atom": 0}]}, "structure": {"cell": {"a": 7.515, "b": 4.404, "c": 7.837, "beta": 108.95}, "sites": [["Na", "1a", 0, 0, 0], ["Na", "1e", 0.5, 0.5, 0], ["Mg", "1f", 0, 0.5, 0.5], ["Pa", "1g", 0.5, 0, 0.5], ["Te", "2m", 0.2344, 0, 0.7249], ["Te", "2n", 0.2503, 0.5, 0.2614]], "relaxed_in": "r²SCAN+rVV10", "starting_structure": "a calculated one from the Alexandria database"}, "ground_state": {"method": "r²SCAN+rVV10", "program": "dft", "energy_above_hull_meV_per_atom": null}, "notes_on_the_results": {"notes": ["By their coarse meshes of k-points, the list's energies can be several meV off.", "Spins are opposed in all of the Pa–Pa pairs at 4.40 Å. The spins form alternating (010) layers, 4.4 Å apart.", "This is the lowest state found from nine collinear starts. The list's distances and energies, per Pa, are from rougher runs with fewer k-points, on the structure relaxed from parallel spins. With the full k-points, and relaxed only where that promised a gain, this state lies 3.2 meV per Pa below parallel spins. Relaxing this order promised next to no gain, so its structure is the one to which the parallel start relaxed. The list leaves out further states, from −0.6 up.", "The f electrons can settle in several states here, and a plain start needn't reach the lowest. So after a first relaxation and search of the magnetic orders, the DFT code searched for it, on coarse settings and with no symmetry imposed. The r²SCAN+rVV10 structure and order were then found again, starting from that search's orbitals. A lower state may still exist, as in a larger cell. The starts and orders that this record tells of are the second search's. Each search of the orbitals was also tried with a negligible U, of 10⁻⁶ eV, which can change where it ends. The crystal isn't compared with competing phases, since their orbitals weren't searched in that way. The ground state wasn't run with spin–orbit coupling, since such a run can't be started from chosen orbitals here."]}}